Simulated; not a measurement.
{"formula": "PdSe2O5", "space_group": "C2/c", "property": "point defect", "of": {"defect": "Cl on O's site", "site": ["O", "8f", 0.1296, 0.2299, 0.1266]}, "method": {"name": "DD-RSH-CAM supercell at one k-point, with the atoms held where r²SCAN+rVV10 left them after a search in PBEsol, and corrected for its size", "program": "VASP 6.6.1, with our DFT code for the band gap and the permittivities, and pydefect 0.10.1 for the correction", "known_error": "Seventeen donors' levels were 0.19 eV from measured ones on average, but the six deeper than 0.1 eV were 0.4 off and the worst 1.7."}, "notes": ["Charges from +1 to −1 were calculated, in a supercell of 80 atoms whose images lie 10.4 Å apart. There, at one mean-value k-point, away from Γ, VASP relaxed 14 defect structures with PBEsol, and then, with r²SCAN+rVV10, the best at each charge that the defect held. A relaxation stops, often at its first step in the second functional, once it is predicted to gain under 4 meV more in the first or 8 meV in the second, and that gain is counted. One that runs out of steps may have up to 50 meV left. The size correction (after Kumagai and Oba) uses a static permittivity of 5.7 to 8.3 by axis. Of three sites it is on the one that is lowest at a charge of +1, by 0.15 and 0.69 eV in PBEsol. Its other charges were started only there, and on another site its levels may differ.", "VASP then ran DD-RSH-CAM on three of the defect's structures and on the perfect cell, with the atoms held. Those are the states that were stable in r²SCAN or might become so, and the hybrid hasn't tested any other charge. The valence-band top is the perfect cell's highest level, moved by r²SCAN's step from its k-point to the true top, and the gap of 4.8 eV is DD-RSH-CAM's by our DFT code. DD-RSH-CAM's share of exact exchange falls from 100% at short range to 23% at long range, which is the inverse of the crystal's electronic permittivity, and is half way between at 0.4 Å. Where a band edge is made of d levels whose shell isn't full, DD-RSH-CAM's gap can be far too wide: by 1 to 3 eV in the monoxides from MnO to NiO (Liu et al., 2020, J. Phys.: Condens. Matter 32, 015502). In our tests it is 0.7 eV too wide in TiO₂, whose shell is empty, and in LiCoO₂, whose cobalt has no moment, it is 6.5 eV where HSE06 gives 4.2.", "Only the nearest neighbours are listed, so longer bonds may be left out.", "The remaining notes are on the crystal's structure and ground state.", "In our tests on compounds of Rh, Ir, Pd, Pt or Au with oxygen or a halogen, the gap in r²SCAN+rVV10 was typically 30 to 50% narrower than HSE06's, which may itself be too wide."], "caution": "Some of these results are doubtful; see the notes after them.", "values": {"host_band_gap_eV": 4.79, "stable_charges": [1, 0, -1], "transition_levels": [{"charges": "+1/0", "above_valence_band_eV": 3.24, "below_conduction_band_eV": 1.55}, {"charges": "0/-1", "above_valence_band_eV": 3.6, "below_conduction_band_eV": 1.19}]}, "structure": {"cell": {"a": 12.172, "b": 5.598, "c": 7.065, "beta": 107.59}, "sites": [["Pd", "4a", 0, 0, 0], ["Se", "8f", 0.1397, 0.4115, 0.3208], ["O", "4e", 0, 0.5509, 0.25], ["O", "8f", 0.1296, 0.2299, 0.1266], ["O", "8f", 0.1292, 0.2314, 0.5076]], "relaxed_in": "r²SCAN+rVV10", "starting_structure": "a measured one from the Crystallography Open Database"}, "ground_state": {"method": "r²SCAN+rVV10", "program": "our DFT code", "energy_above_hull_meV_per_atom": 0, "magnetic_order": "none"}, "notes_on_the_results": {"notes": ["As the Fermi level rises through the gap, the defect's charge goes from +1 to 0, then −1. (+1/0) lies 3.24 eV above the valence-band top and 1.55 eV below the conduction-band bottom. (0/−1) lies 3.60 eV above the valence-band top and 1.19 eV below the conduction-band bottom.", "Counting from the valence-band top, the study from r²SCAN+rVV10's energies, in HSE06's gap of 2.9 eV, has (+1/0) at 1.76 eV; (0/−1) at 2.27 eV. That puts (+1/0) 1.09 eV and (0/−1) 0.58 eV below HSE06's conduction-band bottom.", "At a charge of +1, it has 1 Pd at 2.28 Å, 1 Se at 2.39 Å and 1 O at 2.78 Å, where O had 1 Se at 1.68 Å, 1 Pd at 2.02 Å and 1 O at 2.72 Å, and lies 0.3 Å off the site. At a charge of 0, with one unpaired electron and 63% of the atoms' spin on one Pd, it has 1 Pd at 2.26 Å and 1 Se at 2.38 Å, where O had 1 Se at 1.68 Å and 1 Pd at 2.02 Å. At a charge of −1, it has 1 Pd at 2.26 Å, 1 Se at 2.67 Å and 2 O at 2.73 Å, where O had 1 Se at 1.68 Å, 1 Pd at 2.02 Å and 2 O at 2.72 to 2.92 Å (of which 1 Se is now 2.88 Å away), and lies 1.2 Å off the site.", "At a charge of −1, DD-RSH-CAM leaves a force of 1.6 eV/Å, net of any in the perfect cell, on an atom, so that state might gain up to some tenths of an eV by relaxing."]}, "run_times": {"this_property": ["Our DFT code, r²SCAN DFPT permittivity and Born charges with their ground state (16 atoms, 120 k-points, further k-points of its own for the field's response): 45 s on 16 vCPUs (AMD EPYC).", "Our DFT code, RPA@r²SCAN dielectric matrix at one q-point with its ground state (16 atoms, 4 k-points, 957 empty bands, 150 eV screening cutoff): 22 s on 16 vCPUs (AMD EPYC).", "Our DFT code, DD-RSH-CAM single point (16 atoms, 75 k-points): 2.4 min on 16 vCPUs (AMD EPYC).", "Our DFT code, DD-RSH-CAM's screened stand-in single point with band energies (16 atoms, 75 k-points, bands at 2 k-points): 2.7 min on 16 vCPUs (AMD EPYC).", "Our DFT code, r²SCAN single point, 2 runs (16 atoms): 14 s (48 k-points) and 14 s (200 k-points) on 4 vCPUs.", "Our DFT code, r²SCAN single point with band energies (16 atoms, 48 k-points, bands at 88 k-points): 10 s on 16 vCPUs (AMD EPYC).", "Our DFT code, r²SCAN single point with band energies, 2 runs (16 atoms): 13 s (48 k-points, bands at 26 k-points) and 14 s (108 k-points, bands at 4 k-points) on 4 vCPUs.", "Our DFT code, HSE06 single point with band energies (16 atoms, 75 k-points, bands at 2 k-points): 1.8 min on 16 vCPUs (AMD EPYC).", "Our DFT code, r²SCAN DFPT Γ-point phonons, permittivity and Born charges with their ground state (16 atoms, 120 k-points, further k-points of its own for the field's response): 1.9 min on 16 vCPUs (AMD EPYC).", "pydefect, finite-size charge corrections, 15 runs: 2 to 3 s each on 4 vCPUs (AMD EPYC), summing to 38 s.", "Its runs, timed or not, include those on the perfect crystal, and the semilocal search for the defect's structures."]}}